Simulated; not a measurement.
{"formula": "Ti8PdAu3", "space_group": "P4/mmm", "property": "relaxed structure and formation energy", "method": {"name": "r²SCAN", "program": "our DFT code", "known_error": "On alloys and other crystals with few anions or none in our tests, it missed measured formation enthalpies by 0.05 eV per atom and volumes by 1.5% on average. Its competing phases and elements may have used any of our builds. Put on one zero, their energies agreed within 0.13 meV per atom in nine of ten, but about one magnetic run in fifty ended in another state."}, "notes": ["The values with spin–orbit coupling rest on a further run, with no atom moved. All the others leave it out. In our tests on six compounds, our DFT code and VASP differed by 0.01 eV per atom on average in the coupling's effect on the formation energy.", "The hull is built from a list of measured and predicted phases of these elements, in the same method. Most of those were relaxed by a learned potential and then loosely by DFT, which in a few left the potential's cell as it was.", "In our tests the cohesive energies of 22 transition metals missed by 0.4 eV per atom on average, and a compound carries its elements' errors in proportion.", "The states at the Fermi level are averaged over about 0.1 eV.", "A label such as Ti1 counts that element's sites, in the structure's order.", "The formation energy is relative to ω-Ti (lower in r²SCAN than its usual form), fcc Pd (ferromagnetic in r²SCAN, unlike the real metal; the moments lower that metal by about 10 meV per Pd atom) and fcc Au.", "Our list of phases has no other structure of this formula, so none was compared."], "structure": {"cell": {"a": 3.04, "c": 21.735}, "sites": [["Ti", "2g", 0, 0, 0.16], ["Ti", "2g", 0, 0, 0.3308], ["Ti", "2h", 0.5, 0.5, 0.0776], ["Ti", "2h", 0.5, 0.5, 0.4146], ["Pd", "1a", 0, 0, 0], ["Au", "1b", 0, 0, 0.5], ["Au", "2h", 0.5, 0.5, 0.2452]], "relaxed_in": "r²SCAN", "before_relaxation": {"source": "a guess, made by putting other elements into a structure that a learned potential had relaxed, and scaling its cell", "space_group": "P4/mmm", "cell": {"a": 3.01, "c": 22.313}, "sites": [["Ti", "2g", 0, 0, 0.1728], ["Ti", "2g", 0, 0, 0.3331], ["Ti", "2h", 0.5, 0.5, 0.0859], ["Ti", "2h", 0.5, 0.5, 0.4198], ["Pd", "1a", 0, 0, 0], ["Au", "1b", 0, 0, 0.5], ["Au", "2h", 0.5, 0.5, 0.2528]]}}, "values": {"formation_energy_eV_per_atom": -0.386, "energy_above_hull_meV_per_atom": 51, "cohesive_energy_eV_per_atom": 4.71, "band_gap_eV": 0.0, "states_at_fermi_level_per_eV_per_atom": 0.53, "unenhanced_sommerfeld_coefficient_mJ_per_K2_per_mol_of_atoms": 1.24, "density_g_per_cm3": 8.93, "volume_Å3_per_atom": 16.74, "magnetic_order": "none", "formation_energy_with_spin_orbit_eV_per_atom": -0.403, "band_gap_with_spin_orbit_eV": 0.0, "states_at_fermi_level_with_spin_orbit_per_eV_per_atom": 0.53, "dimensions_of_bonding": 3, "is_polar": false, "nearest_neighbours_Å": {"Ti–Pd": 2.73, "Ti–Ti": 2.8, "Ti–Au": 2.84}, "neighbours": {"Ti1, Ti2 and Ti4": "8 Ti at 2.80 to 3.04 Å and 4 Au at 2.84 Å", "Ti3": "4 Pd at 2.73 Å and 9 Ti (4 at 2.80, 4 at 3.04 and 1 at 3.37 Å)", "Pd": "8 Ti at 2.73 Å and 4 Pd at 3.04 Å", "Au1 and Au2": "8 Ti at 2.84 Å and 4 Au at 3.04 Å [cuboctahedron]"}, "lowest_mixture_of_other_formulas": [{"formula": "Ti3Au", "space_group": "Pm-3n", "share_of_atoms": 0.8, "formation_energy_eV_per_atom": -0.387, "structure_is_from": "the Materials Project"}, {"formula": "TiPdAu", "space_group": "I4mm", "share_of_atoms": 0.1, "formation_energy_eV_per_atom": -0.63, "structure_is_from": "Alexandria"}, {"formula": "Ti2Pd3Au", "space_group": "P4mm", "share_of_atoms": 0.1, "formation_energy_eV_per_atom": -0.646, "structure_is_by_analogy": true}], "energy_above_that_mixture_meV_per_atom": 51}, "notes_on_the_results": {"notes": ["DFT reaches this structure both by itself and after a learned potential has taken the relaxation's first steps. No distortion of lower symmetry was looked for, except any that an order of spins or orbitals brings, so the crystal may be unstable against one.", "No lower state came from starting with parallel spins."]}, "run_times": {"relaxation_and_ground_state": ["The learned potential PET-MAD, first guess at the structure, which DFT may not use (12 atoms): 9 s on 4 vCPUs (Intel Xeon).", "Our DFT code, r²SCAN single point, 6 runs (12 atoms): from 17 s (162 k-points, light settings) to 43 s (64 k-points, spin-polarised) on 4 vCPUs (Intel Xeon), summing to 3.0 min.", "Our DFT code, r²SCAN relaxation (12 atoms, 196 k-points, 7 steps): 23 s on 16 vCPUs (Intel Xeon).", "Our DFT code, r²SCAN relaxation (12 atoms, 98 k-points, 6 steps): 29 s on 4 vCPUs (Intel Xeon).", "Our DFT code, r²SCAN single point with band energies (12 atoms, 242 k-points, bands at 126 k-points): 14 s on 16 vCPUs (AMD EPYC).", "Our DFT code, r²SCAN single point with density of states (12 atoms, 98 k-points, 784-point k-mesh for the density of states): 29 s on 4 vCPUs (Intel Xeon).", "Our DFT code, r²SCAN+SOC single point with density of states (12 atoms, 98 k-points, 784-point k-mesh for the density of states): 18 s on 16 vCPUs (AMD EPYC).", "Together these used 31 vCPU-minutes."]}}